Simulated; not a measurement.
{"formula": "NaGaThCl6", "space_group": "P4_2nm", "property": "electric field gradients and quadrupole couplings", "method": {"name": "r²SCAN+rVV10", "program": "dft", "known_error": "In our tests on 74 crystals, 83 quadrupole couplings of various elements lay typically 10% from the measured ones, and within 25% four times in five, though small ones can be far off."}, "notes": ["The gradients are for atoms at rest. Vzz is the tensor's principal value of largest size. A coupling is the size of eQVzz/h, for the isotope's tabulated quadrupole moment Q (Stone, IAEA, INDC(NDS)-0833, 2021). A site's number counts its element's sites in the structure's order.", "Spin–orbit coupling is left out, which can move the gradients at and beside Th. In our tests it moved some heavy elements' by next to nothing, and Bi's in Bi₂Se₃ by over half.", "We haven't compared a gradient at Th with measurement, so the known error doesn't cover it.", "The remaining notes are on the crystal's structure and ground state.", "The gap of a halide in r²SCAN+rVV10 is typically 25 to 35% too narrow, by our tests."], "caution": "Some of these results are doubtful; see the notes after them.", "values": {"sites": {"Na": {"Vzz_1e21_V_per_m2": 0.084, "asymmetry": 0.8, "isotope": "23Na", "quadrupole_coupling_size_MHz": 0.21, "highest_NQR_line_MHz": 0.116}, "Ga": {"Vzz_1e21_V_per_m2": 0.71, "asymmetry": 0.58, "isotope": "69Ga", "quadrupole_coupling_size_MHz": 2.94, "highest_NQR_line_MHz": 1.55}, "Th": {"Vzz_1e21_V_per_m2": -10.8, "asymmetry": 0.98, "isotope": "229Th", "quadrupole_coupling_size_MHz": 816, "highest_NQR_line_MHz": 216}, "Cl1": {"Vzz_1e21_V_per_m2": 3.43, "asymmetry": 0.9, "Vzz_axis": "at 19° to its shortest bond (to Th)", "isotope": "35Cl", "quadrupole_coupling_size_MHz": 6.78, "highest_NQR_line_MHz": 3.83}, "Cl2": {"Vzz_1e21_V_per_m2": -4.18, "asymmetry": 0.27, "Vzz_axis": "at right angles to c", "isotope": "35Cl", "quadrupole_coupling_size_MHz": 8.26, "highest_NQR_line_MHz": 4.18}, "Cl3": {"Vzz_1e21_V_per_m2": 4.02, "asymmetry": 0.84, "Vzz_axis": "towards a neighbouring Th", "isotope": "35Cl", "quadrupole_coupling_size_MHz": 7.93, "highest_NQR_line_MHz": 4.41}}}, "structure": {"cell": {"a": 6.562, "c": 12.738}, "sites": [["Na", "2a", 0, 0, 0], ["Ga", "2a", 0, 0, 0.3319], ["Th", "2a", 0, 0, 0.6666], ["Cl", "4c", 0.1885, 0.1885, 0.8277], ["Cl", "4c", 0.2005, 0.2005, 0.5142], ["Cl", "4c", 0.2099, 0.2099, 0.1578]], "relaxed_in": "r²SCAN+rVV10", "starting_structure": "a calculated one from the Alexandria database"}, "ground_state": {"method": "r²SCAN+rVV10", "program": "dft", "energy_above_hull_meV_per_atom": 102, "magnetic_order": "none"}, "notes_on_the_results": {"notes": ["By Löwdin's projections, Cl1's p orbital along the axis of Vzz holds 1.73 electrons, and the two across it 1.85 each on average; Cl2's p orbital along the axis of Vzz holds 1.88 electrons, and the two across it 1.78 each on average; Cl3's p orbital along the axis of Vzz holds 1.73 electrons, and the two across it 1.86 each on average. These counts move charge from anions to cations, so they compare only between sites with like neighbours, and to about 0.03 electron. In our tests an imbalance of under 0.2 electron followed the gradient poorly.", "Where the asymmetry is near 1, Vzz's sign and axis say little."]}, "run_times": {"this_property": ["r²SCAN+rVV10 single point with electric field gradients (18 atoms, 64 k-points): 39 s on 4 vCPUs (Intel Xeon).", "r²SCAN+rVV10 single point (18 atoms, 64 k-points): 58 s on 4 vCPUs (Intel Xeon).", "Together these used 6.5 vCPU-minutes."]}}